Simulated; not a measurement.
{"series": "cyclo[CCHCHCHCH]* → cyclo[CCCHCHCH]* + H*, on the clean faces of conductors", "what_changes": "the face", "about": "These values are gathered from the members' own records, and the series may have further members that aren't given here. A pair of members is compared in the methods that have both. The methods disagree on it if two put it in opposite orders, each by more than any stated margin, and it's otherwise too close to tell if one is within that margin. Signs are counted likewise. A percentage is null where the mean size is within the margin. Agreement between methods doesn't show that they're right.", "quantities": [{"quantity": "the reaction's energy, in eV", "methods_and_checks": ["Plane-wave PAW DFT. rev-vdW-DF2 made the structures and vibrations, from starts that learned potentials proposed, and r²SCAN+rVV10, optB88-vdW and RPBE are single points on those structures. optB88-vdW is close kin to rev-vdW-DF2, so their agreement shows little, and RPBE has no dispersion, so it binds large fragments too weakly. A star marks what is adsorbed. Each fragment is alone in its cell on a clean face, where a film that grows is crowded and rough. Energies are electronic, with no zero-point energy unless they say so. Against 9 binding energies of H, O and small molecules on Ru, Rh and Ir, derived from measurements, the mean absolute error was 0.33 eV (29% of the mean size) in rev-vdW-DF2, 0.49 (43%) in r²SCAN+rVV10, 0.33 (29%) in optB88-vdW and 0.29 (25%) in RPBE. In rev-vdW-DF2, all of them were too strong. RPBE's error is mostly that of NH₃ and two alkanes, which it binds too weakly or not at all. In rev-vdW-DF2, 7 differences between them of over 0.2 eV (0.61 on average) were 25% off, and 100% had the right sign. So rev-vdW-DF2 missed our pass mark (0.2 eV and 25%, with differences under 50% off and 85% right in sign). Trends between faces are barely tested. No measured case had a halogen, a precursor or a large ligand, or was on Mo or a compound."], "members": [{"member": "Al₃Sc(111)", "rev-vdW-DF2": -0.12, "r²SCAN+rVV10": -0.16, "optB88-vdW": -0.16, "RPBE": 0.02}, {"member": "Al₃Ta(110)", "rev-vdW-DF2": 0.54, "r²SCAN+rVV10": 0.51, "optB88-vdW": 0.6, "RPBE": 0.86}, {"member": "Al₃Ti(110)", "rev-vdW-DF2": -0.14, "r²SCAN+rVV10": -0.17, "optB88-vdW": -0.07, "RPBE": 0.19}, {"member": "C49-TiSi₂(021)", "rev-vdW-DF2": -0.4, "r²SCAN+rVV10": -0.45, "optB88-vdW": -0.4, "RPBE": -0.39}, {"member": "C54-TiSi₂(131)", "rev-vdW-DF2": 0.05, "r²SCAN+rVV10": 0.01, "optB88-vdW": 0.09, "RPBE": 0.23}, {"member": "CoAl(110)", "rev-vdW-DF2": -0.44, "r²SCAN+rVV10": -0.65, "optB88-vdW": -0.42, "RPBE": -0.54}, {"member": "CoSi(100)", "rev-vdW-DF2": 0.58, "r²SCAN+rVV10": 0.56, "optB88-vdW": 0.7, "RPBE": 0.79}, {"member": "CoSi₂(111)", "rev-vdW-DF2": 0.09, "r²SCAN+rVV10": 0.01, "optB88-vdW": 0.13, "RPBE": 0.18}, {"member": "D0₂₃-ZrAl₃(110)", "rev-vdW-DF2": -0.02, "r²SCAN+rVV10": -0.03, "optB88-vdW": 0.04, "RPBE": 0.32}, {"member": "HfN(100)", "rev-vdW-DF2": 0.72, "r²SCAN+rVV10": 0.43, "optB88-vdW": 0.59, "RPBE": 0.54}, {"member": "Ir(100)", "rev-vdW-DF2": -0.08, "r²SCAN+rVV10": -0.18, "optB88-vdW": -0.03, "RPBE": -0.08}, {"member": "IrAl(110)", "rev-vdW-DF2": -0.34, "r²SCAN+rVV10": -0.44, "optB88-vdW": -0.32, "RPBE": -0.32}, {"member": "Mo(110)", "rev-vdW-DF2": -0.54, "r²SCAN+rVV10": -0.61, "optB88-vdW": -0.5, "RPBE": -0.5}, {"member": "Mo(111)", "rev-vdW-DF2": -0.74, "r²SCAN+rVV10": -0.84, "optB88-vdW": -0.61, "RPBE": -0.52}, {"member": "Mo₃Si(110)", "rev-vdW-DF2": 0.49, "r²SCAN+rVV10": 0.45, "optB88-vdW": 0.56, "RPBE": 0.44}, {"member": "NbSi₂(10-12)", "note": "cyclo[CCHCHCHCH]* moves an atom of the slab by 1.01 Å, so it doesn't simply lie on the face as that was cut. cyclo[CCCHCHCH]* moves an atom of the slab by 1.22 Å, so it doesn't simply lie on the face as that was cut.", "rev-vdW-DF2": -0.41, "r²SCAN+rVV10": -0.51, "optB88-vdW": -0.38, "RPBE": -0.28}, {"member": "NiAl(110)", "rev-vdW-DF2": 0.14, "r²SCAN+rVV10": 0.0, "optB88-vdW": 0.15, "RPBE": 0.01}, {"member": "NiSi(111)", "rev-vdW-DF2": -0.51, "r²SCAN+rVV10": -0.6, "optB88-vdW": -0.53, "RPBE": -0.54}, {"member": "Ni₂Al₃(10-11)", "rev-vdW-DF2": -0.36, "r²SCAN+rVV10": -0.53, "optB88-vdW": -0.41, "RPBE": -0.24}, {"member": "PtSi(011)", "rev-vdW-DF2": 0.07, "r²SCAN+rVV10": -0.05, "optB88-vdW": 0.07, "RPBE": -0.06}, {"member": "Rh(100)", "rev-vdW-DF2": 0.1, "r²SCAN+rVV10": 0.03, "optB88-vdW": 0.14, "RPBE": 0.1}, {"member": "Rh(211)", "rev-vdW-DF2": 0.24, "r²SCAN+rVV10": 0.27, "optB88-vdW": 0.27, "RPBE": 0.31}, {"member": "RhAl(110)", "rev-vdW-DF2": -0.15, "r²SCAN+rVV10": -0.29, "optB88-vdW": -0.07, "RPBE": -0.25}, {"member": "Ru(10-11)", "rev-vdW-DF2": -0.11, "r²SCAN+rVV10": -0.15, "optB88-vdW": -0.07, "RPBE": -0.08}, {"member": "RuAl(100)", "rev-vdW-DF2": -0.01, "r²SCAN+rVV10": 0.02, "optB88-vdW": -0.06, "RPBE": 0.09}, {"member": "ScSi(010)", "rev-vdW-DF2": 0.13, "r²SCAN+rVV10": 0.09, "optB88-vdW": 0.15, "RPBE": 0.4}, {"member": "TaSi₂(10-12)", "note": "cyclo[CCCHCHCH]* moves an atom of the slab by 1.06 Å, so it doesn't simply lie on the face as that was cut.", "rev-vdW-DF2": -0.26, "r²SCAN+rVV10": -0.44, "optB88-vdW": -0.18, "RPBE": 0.03}, {"member": "Ti₅Si₃(0001)", "note": "cyclo[CCHCHCHCH]* has no spin in r²SCAN+rVV10, which would make the slab a stronger magnet. Its energy includes rev-vdW-DF2's change with spin less the clean slab's, of -0.02 eV. cyclo[CCHCHCHCH]* had the program's warning on its electronic state: unconfirmed state. cyclo[CCCHCHCH]* has no spin in r²SCAN+rVV10, which would make the slab a stronger magnet. Its energy includes rev-vdW-DF2's change with spin less the clean slab's, of -0.01 eV. cyclo[CCCHCHCH]* had the program's warning on its electronic state: unconfirmed state. H* has no spin in r²SCAN+rVV10, which would make the slab a stronger magnet. Its energy includes rev-vdW-DF2's change with spin less the clean slab's, of -0.03 eV. H* had the program's warning on its electronic state: changed order, unconfirmed state.", "rev-vdW-DF2": -1.62, "r²SCAN+rVV10": -1.73, "optB88-vdW": -1.61, "RPBE": -1.49}, {"member": "ZrSi₂(021)", "rev-vdW-DF2": -0.29, "r²SCAN+rVV10": -0.38, "optB88-vdW": -0.27, "RPBE": -0.27}, {"member": "tetragonal MoSi₂(110)", "rev-vdW-DF2": -0.57, "r²SCAN+rVV10": -0.64, "optB88-vdW": -0.56, "RPBE": -0.45}, {"member": "β-Mo₂N(001)", "rev-vdW-DF2": -0.08, "r²SCAN+rVV10": -0.05, "optB88-vdW": -0.03, "RPBE": -0.04}, {"member": "γ-TiAl(110)", "rev-vdW-DF2": -1.07, "r²SCAN+rVV10": -1.14, "optB88-vdW": -1.06, "RPBE": -0.97}, {"member": "δ-Ni₂Si(100)", "rev-vdW-DF2": 0.2, "r²SCAN+rVV10": 0.19, "optB88-vdW": 0.21, "RPBE": 0.29}, {"member": "η₂-CuAl(001)", "rev-vdW-DF2": 0.37, "r²SCAN+rVV10": 0.35, "optB88-vdW": 0.34, "RPBE": 0.5}, {"member": "θ-CuAl₂(001)", "note": "cyclo[CCCHCHCH]* moves an atom of the slab by 0.79 Å, so it doesn't simply lie on the face as that was cut.", "rev-vdW-DF2": 0.32, "r²SCAN+rVV10": 0.48, "optB88-vdW": 0.19, "RPBE": 0.36}, {"member": "θ-CuAl₂(101)", "rev-vdW-DF2": 0.25, "r²SCAN+rVV10": 0.05, "optB88-vdW": 0.28, "RPBE": 0.34}], "agreement": {"margin": 0.05, "all methods but RPBE": {"on_each_member's_sign": {"agree": 26, "disagree": 0, "too_close_to_tell": 10}, "on_each_pair's_order": {"agree": 540, "disagree": 9, "too_close_to_tell": 81}}, "all methods": {"on_each_member's_sign": {"agree": 23, "disagree": 3, "too_close_to_tell": 10}, "on_each_pair's_order": {"agree": 506, "disagree": 41, "too_close_to_tell": 83}}, "r²SCAN+rVV10 against rev-vdW-DF2": {"on_each_member's_sign": {"agree": 27, "disagree": 0, "too_close_to_tell": 9}, "on_each_pair's_order": {"agree": 557, "disagree": 3, "too_close_to_tell": 70}, "mean_difference": -0.0728, "mean_absolute_difference_as_percent_of_the_mean_size": 24.9, "mean_absolute_difference_in_changes_between_members_as_percent_of_their_mean_size": 17.2}, "optB88-vdW against rev-vdW-DF2": {"on_each_member's_sign": {"agree": 31, "disagree": 0, "too_close_to_tell": 5}, "on_each_pair's_order": {"agree": 567, "disagree": 3, "too_close_to_tell": 60}, "mean_difference": 0.0206, "mean_absolute_difference_as_percent_of_the_mean_size": 13.1, "mean_absolute_difference_in_changes_between_members_as_percent_of_their_mean_size": 11.5}, "RPBE against rev-vdW-DF2": {"on_each_member's_sign": {"agree": 27, "disagree": 2, "too_close_to_tell": 7}, "on_each_pair's_order": {"agree": 533, "disagree": 28, "too_close_to_tell": 69}, "mean_difference": 0.0819, "mean_absolute_difference_as_percent_of_the_mean_size": 35.0, "mean_absolute_difference_in_changes_between_members_as_percent_of_their_mean_size": 29.5}}}, {"quantity": "the barrier, as the rise from the reactants to the highest of them, the top and the products, in eV", "methods_and_checks": ["Plane-wave PAW DFT. rev-vdW-DF2 made the structures and vibrations, from starts that learned potentials proposed, and r²SCAN+rVV10, optB88-vdW and RPBE are single points on those structures. optB88-vdW is close kin to rev-vdW-DF2, so their agreement shows little, and RPBE has no dispersion, so it binds large fragments too weakly. A star marks what is adsorbed. Each fragment is alone in its cell on a clean face, where a film that grows is crowded and rough. Energies are electronic, with no zero-point energy unless they say so. Against 15 barriers of small molecules on Ru, Rh, Ir and NiAl, derived from measurements (three are those of functionals that match molecular beams, one of them RPBE), the mean absolute error was 0.41 eV (46% of the mean size) in rev-vdW-DF2, 0.50 (55%) in r²SCAN+rVV10, 0.35 (39%) in optB88-vdW and 0.16 (18%) in RPBE. On average rev-vdW-DF2 put the 7 from the gas 0.56 eV (77%) too low, the 5 splittings on the surface 0.29 eV (31%) too low and the 3 recombinations 0.28 eV (22%) too high. In rev-vdW-DF2, 29 differences between them of over 0.2 eV (0.87 on average) were 58% off, and 86% had the right sign. So rev-vdW-DF2 missed our pass mark (0.2 eV and 25%, with differences under 50% off and 85% right in sign). RPBE met it. Trends between faces are barely tested. No measured case had a halogen, a precursor or a large ligand, or was on Mo or a silicide."], "members": [{"member": "Al₃Sc(111)", "rev-vdW-DF2": 1.28, "r²SCAN+rVV10": 1.32, "optB88-vdW": 1.3, "RPBE": 1.38}, {"member": "Al₃Ta(110)", "rev-vdW-DF2": 1.2, "r²SCAN+rVV10": 1.24, "optB88-vdW": 1.27, "RPBE": 1.43}, {"member": "Al₃Ti(110)", "rev-vdW-DF2": 0.92, "r²SCAN+rVV10": 1.07, "optB88-vdW": 0.99, "RPBE": 1.23}, {"member": "C49-TiSi₂(021)", "rev-vdW-DF2": 0.26, "r²SCAN+rVV10": 0.28, "optB88-vdW": 0.26, "RPBE": 0.07}, {"member": "C54-TiSi₂(131)", "rev-vdW-DF2": 0.95, "r²SCAN+rVV10": 0.94, "optB88-vdW": 1.03, "RPBE": 1.13}, {"member": "CoAl(110)", "rev-vdW-DF2": 0.43, "r²SCAN+rVV10": 0.28, "optB88-vdW": 0.46, "RPBE": 0.31}, {"member": "CoSi(100)", "rev-vdW-DF2": 0.73, "r²SCAN+rVV10": 0.69, "optB88-vdW": 0.89, "RPBE": 1.02}, {"member": "CoSi₂(111)", "rev-vdW-DF2": 1.04, "r²SCAN+rVV10": 1.05, "optB88-vdW": 1.12, "RPBE": 1.0}, {"member": "D0₂₃-ZrAl₃(110)", "rev-vdW-DF2": 0.97, "r²SCAN+rVV10": 0.94, "optB88-vdW": 1.06, "RPBE": 1.26}, {"member": "HfN(100)", "rev-vdW-DF2": 1.73, "r²SCAN+rVV10": 1.66, "optB88-vdW": 1.72, "RPBE": 1.7}, {"member": "Ir(100)", "rev-vdW-DF2": 0.54, "r²SCAN+rVV10": 0.5, "optB88-vdW": 0.6, "RPBE": 0.54}, {"member": "IrAl(110)", "rev-vdW-DF2": 0.47, "r²SCAN+rVV10": 0.41, "optB88-vdW": 0.5, "RPBE": 0.5}, {"member": "Mo(110)", "rev-vdW-DF2": 0.57, "r²SCAN+rVV10": 0.59, "optB88-vdW": 0.62, "RPBE": 0.6}, {"member": "Mo(111)", "rev-vdW-DF2": 0.36, "r²SCAN+rVV10": 0.35, "optB88-vdW": 0.53, "RPBE": 0.62}, {"member": "Mo₃Si(110)", "rev-vdW-DF2": 1.02, "r²SCAN+rVV10": 1.04, "optB88-vdW": 1.08, "RPBE": 0.99}, {"member": "NbSi₂(10-12)", "note": "cyclo[CCHCHCHCH]* moves an atom of the slab by 1.01 Å, so it doesn't simply lie on the face as that was cut. cyclo[CCCHCHCH]* moves an atom of the slab by 1.22 Å, so it doesn't simply lie on the face as that was cut.", "rev-vdW-DF2": 1.01, "r²SCAN+rVV10": 1.19, "optB88-vdW": 1.08, "RPBE": 1.09}, {"member": "NiAl(110)", "rev-vdW-DF2": 0.7, "r²SCAN+rVV10": 0.71, "optB88-vdW": 0.69, "RPBE": 0.66}, {"member": "NiSi(111)", "rev-vdW-DF2": 0.87, "r²SCAN+rVV10": 0.93, "optB88-vdW": 0.92, "RPBE": 0.88}, {"member": "Ni₂Al₃(10-11)", "rev-vdW-DF2": 1.36, "r²SCAN+rVV10": 1.3, "optB88-vdW": 1.38, "RPBE": 1.52}, {"member": "PtSi(011)", "rev-vdW-DF2": 1.33, "r²SCAN+rVV10": 1.39, "optB88-vdW": 1.39, "RPBE": 1.26}, {"member": "Rh(100)", "rev-vdW-DF2": 0.6, "r²SCAN+rVV10": 0.58, "optB88-vdW": 0.66, "RPBE": 0.61}, {"member": "Rh(211)", "rev-vdW-DF2": 0.83, "r²SCAN+rVV10": 0.91, "optB88-vdW": 0.9, "RPBE": 0.83}, {"member": "RhAl(110)", "rev-vdW-DF2": 0.58, "r²SCAN+rVV10": 0.52, "optB88-vdW": 0.65, "RPBE": 0.49}, {"member": "Ru(10-11)", "rev-vdW-DF2": 0.59, "r²SCAN+rVV10": 0.61, "optB88-vdW": 0.62, "RPBE": 0.61}, {"member": "RuAl(100)", "rev-vdW-DF2": 1.63, "r²SCAN+rVV10": 1.61, "optB88-vdW": 1.69, "RPBE": 1.88}, {"member": "ScSi(010)", "rev-vdW-DF2": 1.21, "r²SCAN+rVV10": 1.25, "optB88-vdW": 1.26, "RPBE": 1.56}, {"member": "TaSi₂(10-12)", "note": "cyclo[CCCHCHCH]* moves an atom of the slab by 1.06 Å, so it doesn't simply lie on the face as that was cut.", "rev-vdW-DF2": 0.92, "r²SCAN+rVV10": 1.0, "optB88-vdW": 1.01, "RPBE": 1.1}, {"member": "Ti₅Si₃(0001)", "note": "cyclo[CCHCHCHCH]* has no spin in r²SCAN+rVV10, which would make the slab a stronger magnet. Its energy includes rev-vdW-DF2's change with spin less the clean slab's, of -0.02 eV. cyclo[CCHCHCHCH]* had the program's warning on its electronic state: unconfirmed state. cyclo[CCCHCHCH]* has no spin in r²SCAN+rVV10, which would make the slab a stronger magnet. Its energy includes rev-vdW-DF2's change with spin less the clean slab's, of -0.01 eV. cyclo[CCCHCHCH]* had the program's warning on its electronic state: unconfirmed state. H* has no spin in r²SCAN+rVV10, which would make the slab a stronger magnet. Its energy includes rev-vdW-DF2's change with spin less the clean slab's, of -0.03 eV. H* had the program's warning on its electronic state: changed order, unconfirmed state. The top has no spin in r²SCAN+rVV10, which would make the slab a stronger magnet. Its energy includes rev-vdW-DF2's change with spin less the clean slab's, of -0.02 eV. The top had the program's warning on its electronic state: unconfirmed state.", "rev-vdW-DF2": 0.3, "r²SCAN+rVV10": 0.31, "optB88-vdW": 0.34, "RPBE": 0.37}, {"member": "ZrSi₂(021)", "rev-vdW-DF2": 0.83, "r²SCAN+rVV10": 0.84, "optB88-vdW": 0.92, "RPBE": 0.87}, {"member": "tetragonal MoSi₂(110)", "rev-vdW-DF2": 0.56, "r²SCAN+rVV10": 0.55, "optB88-vdW": 0.55, "RPBE": 0.48}, {"member": "β-Mo₂N(001)", "rev-vdW-DF2": 0.56, "r²SCAN+rVV10": 0.59, "optB88-vdW": 0.58, "RPBE": 0.56}, {"member": "γ-TiAl(110)", "rev-vdW-DF2": 0.11, "r²SCAN+rVV10": 0.1, "optB88-vdW": 0.13, "RPBE": 0.13}, {"member": "δ-Ni₂Si(100)", "rev-vdW-DF2": 0.76, "r²SCAN+rVV10": 0.83, "optB88-vdW": 0.79, "RPBE": 0.81}, {"member": "η₂-CuAl(001)", "rev-vdW-DF2": 1.75, "r²SCAN+rVV10": 1.67, "optB88-vdW": 1.86, "RPBE": 1.91}, {"member": "θ-CuAl₂(001)", "note": "cyclo[CCCHCHCH]* moves an atom of the slab by 0.79 Å, so it doesn't simply lie on the face as that was cut. The top moves an atom of the slab by 0.77 Å, so it doesn't simply lie on the face as that was cut.", "rev-vdW-DF2": 1.33, "r²SCAN+rVV10": 1.56, "optB88-vdW": 1.24, "RPBE": 1.26}, {"member": "θ-CuAl₂(101)", "rev-vdW-DF2": 1.39, "r²SCAN+rVV10": 1.38, "optB88-vdW": 1.4, "RPBE": 1.38}], "agreement": {"margin": 0.05, "all methods but RPBE": {"on_each_member's_sign": {"agree": 36, "disagree": 0}, "on_each_pair's_order": {"agree": 547, "disagree": 8, "too_close_to_tell": 75}}, "all methods": {"on_each_member's_sign": {"agree": 36, "disagree": 0}, "on_each_pair's_order": {"agree": 520, "disagree": 39, "too_close_to_tell": 71}}, "r²SCAN+rVV10 against rev-vdW-DF2": {"on_each_member's_sign": {"agree": 36, "disagree": 0}, "on_each_pair's_order": {"agree": 562, "disagree": 2, "too_close_to_tell": 66}, "mean_difference": 0.0139, "mean_absolute_difference_as_percent_of_the_mean_size": 5.9, "mean_absolute_difference_in_changes_between_members_as_percent_of_their_mean_size": 16.2}, "optB88-vdW against rev-vdW-DF2": {"on_each_member's_sign": {"agree": 36, "disagree": 0}, "on_each_pair's_order": {"agree": 564, "disagree": 1, "too_close_to_tell": 65}, "mean_difference": 0.05, "mean_absolute_difference_as_percent_of_the_mean_size": 6.4, "mean_absolute_difference_in_changes_between_members_as_percent_of_their_mean_size": 10.7}, "RPBE against rev-vdW-DF2": {"on_each_member's_sign": {"agree": 36, "disagree": 0}, "on_each_pair's_order": {"agree": 533, "disagree": 26, "too_close_to_tell": 71}, "mean_difference": 0.0653, "mean_absolute_difference_as_percent_of_the_mean_size": 12.3, "mean_absolute_difference_in_changes_between_members_as_percent_of_their_mean_size": 31.9}}}]}